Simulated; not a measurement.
{"formula": "MnFeAl2", "space_group": "I4/mmm", "property": "plasma frequency and Fermi velocity", "method": {"name": "r²SCAN", "program": "The DFT code and BoltzTraP2 26.3.1", "known_error": "In our tests on 28 metals, its plasma frequencies missed the measured ones by 13% in the median and were mostly too high, most of all in the magnets Fe and FeSn, at 1.7 and 2.6 times the measured."}, "notes": ["BoltzTraP2 interpolated the bands from 192 irreducible k-points. The sums over the Fermi surface are at 300 K, without spin–orbit coupling. The plasma frequency is Drude's, unscreened. All electrons are taken to have one mean free path λ, which isn't calculated. Correlations that make electrons heavier are left out.", "These are the figures of the magnetic order that is given, and can change much with that order.", "The remaining notes are on the crystal's structure and ground state.", "r²SCAN can give a metal moments that are too large, or that the real one lacks, and can choose the wrong order."], "caution": "The crystal's structure or ground state is in some doubt; see the notes after the results.", "structure": {"cell": {"a": 3.808, "c": 7.378}, "sites": [["Mn", "2a", 0, 0, 0], ["Fe", "2b", 0, 0, 0.5], ["Al", "4d", 0, 0.5, 0.25]], "relaxed_in": "r²SCAN", "starting_structure": "a calculated one from the Alexandria database"}, "values": {"plasma_frequency_eV": 3.12, "rms_fermi_velocity_1e5_m_per_s": 3.24, "resistivity_times_mean_free_path_1e-16_ohm_m2": 17.4, "lowest_plasma_frequency_eV": 3.07, "highest_plasma_frequency_eV": 3.23, "resistivity_times_mean_free_path_along_best_axis_1e-16_ohm_m2": 17.4, "resistivity_times_mean_free_path_along_worst_axis_1e-16_ohm_m2": 17.4}, "ground_state": {"method": "r²SCAN", "program": "dft", "energy_above_hull_meV_per_atom": 0, "magnetic_order": "antiferromagnetic"}, "notes_on_the_results": {"notes": ["The plasma frequency is 3.07 eV in the ab plane and 3.23 along c, with a root mean square of 3.12. On their own k-mesh, these sums have 0.47 states per eV and atom at the Fermi level.", "The remaining notes are on the crystal's structure and ground state.", "The crystal's relaxation began in space group Fm-3m with 4 atoms in the primitive cell, and didn't keep that symmetry.", "Against the structure on which the magnetic orders were first compared, the lowest one's relaxation strains the crystal by up to 18.7%."]}, "run_times": {"this_property": ["r²SCAN single point with band energies, 3 runs (8 atoms, 810 k-points, spin-polarised): from 10 s (bands at 75 k-points) to 13 s (bands at 320 k-points) on 16 vCPUs (AMD EPYC), summing to 33 s.", "BoltzTraP2, band interpolation and Boltzmann transport, 2 runs (8 atoms, 12 bands): 5 s (75 irreducible k-points) and 6 s (192 irreducible k-points) on 4 vCPUs (AMD EPYC).", "Together these used 9.5 vCPU-minutes."]}}